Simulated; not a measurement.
{"formula": "MgFeAlCr3O8", "space_group": "P1", "property": "refractive index and optical absorption", "method": {"name": "r²SCAN+U by independent particles, moved to HSE06's gap, without excitons, local fields, phonons or spin–orbit coupling", "program": "dft", "known_error": "We have no test on magnets, and in our tests on 54 other crystals with direct gaps over 1.2 eV, it missed the refractive index measured below the gap by 3% on average."}, "notes": ["In a magnet one shift for all transitions is crude, and those within an ion's own shell, which colour many such crystals, are missing.", "The onsets share the error of HSE06's gap. In our tests on 44 magnetic insulators of 3d metals, HSE06 missed the measured gap, mostly an edge of absorption, by 0.7 eV on average, and was usually too wide.", "The remaining notes are on the crystal's structure and ground state.", "In our tests on oxides, the gap in r²SCAN with a U missed measured ones by 0.5 eV on average, and was about as often too wide as too narrow.", "r²SCAN+U can choose the wrong magnetic order, or give one to a crystal that really has none.", "With a U, an order of the d orbitals can distort a crystal far more than it really does."], "caution": "The crystal's structure or ground state is in some doubt; see the notes after the results.", "structure": {"cell": {"a": 5.839, "b": 5.862, "c": 5.866, "alpha": 60.04, "beta": 60.52, "gamma": 89.72}, "sites": [["Mg", "1a", 0, 0, 0], ["Fe", "1a", 0.2434, 0.7534, 0.499], ["Al", "1a", 0.6239, 0.3755, 0.2494], ["Cr", "1a", 0.1236, 0.3758, 0.2487], ["Cr", "1a", 0.6241, 0.8767, 0.7475], ["Cr", "1a", 0.6258, 0.374, 0.746], ["O", "1a", 0.3842, 0.611, 0.777], ["O", "1a", 0.3951, 0.611, 0.2221], ["O", "1a", 0.3972, 0.1678, 0.2205], ["O", "1a", 0.4101, 0.1461, 0.7083], ["O", "1a", 0.8322, 0.603, 0.7901], ["O", "1a", 0.8539, 0.5895, 0.2683], ["O", "1a", 0.8551, 0.1419, 0.2699], ["O", "1a", 0.868, 0.1361, 0.7221]], "relaxed_in": "r²SCAN+U (U = 2.5 eV on Fe and 1 eV on Cr)", "starting_structure": "a calculated one from the Materials Project"}, "values": {"refractive_index_at_long_wavelengths": 2.02, "electronic_permittivity": 4.09, "refractive_index_at_589_nm": 2.08, "refractive_index_at_589_nm_by_polarisation": {"at 30° from c": 2.05, "at 31° from b": 2.09, "at 33° from a": 2.09}, "birefringence_at_long_wavelengths": 0.032, "birefringence_at_589_nm": 0.043, "abbe_number": 23, "onset_of_direct_absorption_at_1_per_μm_eV": 3.3, "onset_above_band_gap_eV": 0.05, "onset_of_direct_absorption_at_10_per_μm_eV": 4.61, "direct_absorption_at_589_nm_per_μm": 0, "efficiency_of_an_ideal_solar_cell_0.5_μm_thick_by_direct_absorption_percent": 2.2}, "ground_state": {"method": "r²SCAN+U", "program": "dft", "energy_above_hull_meV_per_atom": 4, "magnetic_order": "antiferromagnetic"}, "notes_on_the_results": {"notes": ["Every transition is moved up by 0.78 eV, which makes the least direct gap 3.26 eV, as in HSE06. That is also its band gap, to within 0.02 eV.", "The transition across r²SCAN+U's least direct gap is weak: its Kane energy 2|p|²/m is 0.14 eV, as a mean over polarisations. No transition at that point up to 3.0 eV higher has a mean Kane energy of 1 eV.", "Some polarisation reaches 1 per μm at 3.27 eV, and at 4.39 eV all of them do, a spread of 1.12 eV. The first polarisation lies at 33° from a and the last at 24° from b, 34° apart. In between, the strongest absorption falls back to 1.6 per μm, at 4.27 eV.", "Up to 10 eV, the mean ε₂, smoothed by 0.1 eV, has peaks of 0.77 at 3.6 eV, 5.7 at 7.4 eV and 5.4 at 8.5 eV.", "The remaining notes are on the crystal's structure and ground state.", "The crystal's structure is within 0.1 Å of space group R3m.", "The crystal's relaxation began in space group R3m with 14 atoms in the primitive cell, and didn't keep that symmetry.", "In rougher runs, whose k-points may differ, another magnetic order lies only 1.9 meV per Fe or Cr atom above the one that is given, and has a gap in r²SCAN+U that is about 0.3 eV narrower."]}, "run_times": {"this_property": ["HSE06 single point with band energies (28 atoms, 24 k-points, bands at 4 k-points, spin-polarised): 74 s on 16 vCPUs (AMD EPYC).", "r²SCAN+U single point with independent-particle optics (28 atoms, 168 k-points, 229 bands, k·p interpolation between the k-points, spin-polarised): 4.0 min on 16 vCPUs (AMD EPYC).", "r²SCAN+U single point with independent-particle optics (28 atoms, 168 k-points, 1 k-point for the optics, 77 empty bands, spin-polarised): 4.1 min on 16 vCPUs (AMD EPYC).", "Together these used 2.5 vCPU-hours."]}}